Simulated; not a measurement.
{"formula": "SrCa2WO6", "space_group": "R3", "property": "relaxed structure and formation energy", "method": {"name": "r²SCAN", "program": "dft", "known_error": "On oxides and halides in our tests, it missed measured formation enthalpies by 0.07 eV per atom and volumes by 1% on average. Its competing phases and elements may have used any of our builds. Put on one zero, their energies agreed within 0.13 meV per atom in nine of ten, but about one magnetic run in fifty ended in another state."}, "notes": ["A learned potential took the relaxation's first steps, and DFT finished it. No distortion of lower symmetry was looked for, except any that an order of spins or orbitals brings, so the crystal may be unstable against one.", "The values with spin–orbit coupling rest on a further run, with no atom moved. All the others leave it out.", "The hull is built from a list of measured and predicted phases of these elements, in the same method. Most of those were relaxed by a learned potential and then loosely by DFT, which in a few left the potential's cell as it was.", "In our tests the cohesive energies of 22 transition metals missed by 0.4 eV per atom on average, and a compound carries its elements' errors in proportion.", "A label such as Ca1 counts that element's sites, in the structure's order.", "The formation energy is relative to fcc Sr (ferromagnetic in r²SCAN, unlike the real metal; the moments lower that metal by about 8 meV per Sr atom), fcc Ca, bcc W and O₂ molecules.", "Our list of phases has no other structure of this formula, so none was compared.", "In a wide-gap oxide of Ti, V, Nb, Ta, Mo or W, the gap in r²SCAN is typically 0 to 15% below the measured edge of absorption, by our tests.", "With spin–orbit coupling a gap in r²SCAN is usually too narrow, so it needn't be nearer the real one than the gap without."], "structure": {"cell": {"a": 5.742, "c": 14.937}, "sites": [["Sr", "3a", 0, 0, 0], ["Ca", "3a", 0, 0, 0.2203], ["Ca", "3a", 0, 0, 0.7256], ["W", "3a", 0, 0, 0.5159], ["O", "9b", 0.0668, 0.3649, 0.1183], ["O", "9b", 0.0734, 0.6706, 0.2679]], "relaxed_in": "r²SCAN", "before_relaxation": {"source": "a calculated one from the Alexandria database", "space_group": "R3", "cell": {"a": 5.802, "c": 15.2}, "sites": [["Sr", "3a", 0, 0, 0], ["Ca", "3a", 0, 0, 0.2187], ["Ca", "3a", 0, 0, 0.725], ["W", "3a", 0, 0, 0.5159], ["O", "9b", 0.0631, 0.3634, 0.1171], ["O", "9b", 0.0706, 0.6691, 0.2669]]}}, "values": {"formation_energy_eV_per_atom": -2.982, "energy_above_hull_meV_per_atom": 81, "cohesive_energy_eV_per_atom": 6.08, "band_gap_eV": 3.97, "gap_is_direct": false, "least_direct_gap_eV": 4.03, "density_g_per_cm3": 5.23, "volume_Å3_per_atom": 14.22, "magnetic_order": "none", "formation_energy_with_spin_orbit_eV_per_atom": -2.976, "band_gap_with_spin_orbit_eV": 3.82, "least_direct_gap_with_spin_orbit_eV": 3.88, "dimensions_of_bonding": 3, "is_polar": true, "nearest_neighbours_Å": {"W–O": 1.9, "Ca–O": 2.25, "Sr–O": 2.37}, "neighbours": {"Sr": "6 O (3 at 2.37 and 3 at 2.62 Å) [SrO₆ octahedron, uneven bonds, angles 79 to 104°]", "Ca1": "6 O (3 at 2.25 and 3 at 2.46 Å)", "Ca2": "6 O (3 at 2.38 and 3 at 2.39 Å)", "W": "6 O (3 at 1.90 and 3 at 1.97 Å) [WO₆ octahedron, angles 83 to 97°]", "O1": "1 W at 1.90 Å, 2 Ca at 2.38 and 2.46 Å and 1 Sr at 2.62 Å", "O2": "1 W at 1.97 Å, 2 Ca at 2.25 and 2.39 Å and 1 Sr at 2.37 Å"}, "shortest_distances_of_other_pairs_Å": {"Ca–W": 3.13, "Sr–Ca": 3.29}, "lowest_mixture_of_other_formulas": [{"formula": "Sr2CaWO6", "space_group": "P2_1/c", "share_of_atoms": 0.5, "formation_energy_eV_per_atom": -3.058, "structure_is_from": "the Materials Project"}, {"formula": "Ca3WO6", "space_group": "R-3", "share_of_atoms": 0.5, "formation_energy_eV_per_atom": -3.067, "structure_is_from": "the Materials Project"}], "energy_above_that_mixture_meV_per_atom": 81}, "notes_on_the_results": {"notes": ["Through its 6 O, Sr shares a face with 1 Ca, edges with 3 Ca, and corners with 3 Ca and 6 W. Through its 6 O, Ca1 shares a face with 1 Sr, edges with 3 W, and corners with 3 Sr and 6 Ca (Ca–O–Ca 116 to 129°). Through its 6 O, Ca2 shares a face with 1 W, edges with 3 Sr, and corners with 6 Ca (Ca–O–Ca 116 to 129°) and 3 W. Through its 6 O, W shares a face with 1 Ca, edges with 3 Ca, and corners with 6 Sr and 3 Ca.", "The Ca₃WO₆ in the mixture lies 8 meV per atom below a measured form, which is in space group P2_1/c (COD 1563081).", "No moments survive from a start with parallel spins.", "The band gap is indirect, from the zone-boundary point k = (0, 0, 1.5) to Γ. The least direct gap lies at a point near k = (0.39, −0.02, 0.5). Here k is in the reciprocal axes of the conventional cell."]}, "run_times": {"relaxation_and_ground_state": ["The learned potential PET-MAD, first guess at the structure, which DFT may not use (10 atoms): 12 s on 4 vCPUs (AMD EPYC).", "r²SCAN single point, 3 runs (10 atoms): from 10 s (50 k-points) to 15 s (320 k-points) on 4 vCPUs (AMD EPYC), summing to 38 s.", "r²SCAN relaxation (10 atoms, 4×4×4 k-mesh, 6 steps): 13 s on 4 vCPUs (AMD EPYC).", "r²SCAN single point with band energies, 3 runs (10 atoms, 4×4×4 k-mesh): from 12 s (bands at 30 k-points) to 18 s (bands at 65 k-points) on 4 vCPUs (AMD EPYC), summing to 48 s.", "r²SCAN+SOC single point with band energies (10 atoms, 50 k-points, bands at 11 k-points): 25 s on 4 vCPUs (AMD EPYC).", "r²SCAN+SOC single point with band energies (10 atoms, 50 k-points, with a search for the band edges over many further k-points): 11 s on 16 vCPUs (AMD EPYC).", "Together these used 12 vCPU-minutes."]}}